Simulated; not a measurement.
{"series": "Core levels after adsorption of NF3 on metals with adsorbed O", "what_changes": "the metal, with its usual cover of O", "about": "These values are gathered from the members' own records, and the series may have further members that aren't given here. A pair of members is compared in the methods that have both. The methods disagree on it if two put it in opposite orders, each by more than any stated margin, and it's otherwise too close to tell if one is within that margin. Signs are counted likewise. A percentage is null where the mean size is within the margin. Agreement between methods doesn't show that they're right.", "quantities": [{"quantity": "N 1s binding energy from the Fermi level, in eV", "methods_and_checks": ["Plane-wave PAW DFT in VASP 6.6.1, as the difference of total energies with and without a core hole, corrected on a surface for the hole's periodic images. Each functional takes the same structure, which r²SCAN+rVV10 in our DFT code relaxed, mostly from a learned potential's proposal. Each element's binding energies are tied to one measured line, so the functionals' agreement on their size shows little, and it's their changes between members that test them. The runs have a frozen core, and on our test molecules r²SCAN's 2p shifts of Al, Si, P and S were on average 6 to 7% larger than all-electron PySCF's, by up to 0.6 eV, and some metals' were off by as large a share or more. A small shift whose initial- and final-state parts nearly cancel can be off by a larger one. A member with unlike atoms of an element gives the sort that its note names. Unless the quantity names an element, that atom can be of another element from one member to the next, as the one that binds comes first. Outside metals each face has its own zero, its vacuum level, so a change of binding energy between faces includes that of their potentials, and spectra wouldn't show it as it stands. Members can differ in their site and coverage, and their own records have the known errors."], "members": [{"member": "Ru(0001), with a quarter layer of O in hcp hollows (2×2)", "note": "1s of N in NF3, bonded to 3 F, and to Ru of the surface; its sort is unchecked against measurements", "r²SCAN": 405.2, "RPBE": 404.85, "PBEsol": 405.0}, {"member": "Ir(111), with a quarter layer of O in fcc hollows (2×2)", "note": "1s of N in NF3, bonded to 3 F, and to Ir of the surface; its sort is unchecked against measurements", "r²SCAN": 405.25, "RPBE": 404.93, "PBEsol": 405.09}], "agreement": {"margin": 0.1, "all methods": {"on_each_member's_sign": {"agree": 2, "disagree": 0}, "on_each_pair's_order": {"agree": 0, "disagree": 0, "too_close_to_tell": 1}}, "RPBE against r²SCAN": {"on_each_member's_sign": {"agree": 2, "disagree": 0}, "on_each_pair's_order": {"agree": 0, "disagree": 0, "too_close_to_tell": 1}, "mean_difference": -0.335, "mean_absolute_difference_as_percent_of_the_mean_size": 0.1, "mean_absolute_difference_in_changes_between_members_as_percent_of_their_mean_size": null}, "PBEsol against r²SCAN": {"on_each_member's_sign": {"agree": 2, "disagree": 0}, "on_each_pair's_order": {"agree": 0, "disagree": 0, "too_close_to_tell": 1}, "mean_difference": -0.18, "mean_absolute_difference_as_percent_of_the_mean_size": 0.0, "mean_absolute_difference_in_changes_between_members_as_percent_of_their_mean_size": null}}}, {"quantity": "shift from free NF3's N bonded to 3 F, in eV", "methods_and_checks": ["Plane-wave PAW DFT in VASP 6.6.1, as the difference of total energies with and without a core hole, corrected on a surface for the hole's periodic images. Each functional takes the same structure, which r²SCAN+rVV10 in our DFT code relaxed, mostly from a learned potential's proposal. Each element's binding energies are tied to one measured line, so the functionals' agreement on their size shows little, and it's their changes between members that test them. The runs have a frozen core, and on our test molecules r²SCAN's 2p shifts of Al, Si, P and S were on average 6 to 7% larger than all-electron PySCF's, by up to 0.6 eV, and some metals' were off by as large a share or more. A small shift whose initial- and final-state parts nearly cancel can be off by a larger one. A member with unlike atoms of an element gives the sort that its note names. Unless the quantity names an element, that atom can be of another element from one member to the next, as the one that binds comes first. Outside metals each face has its own zero, its vacuum level, so a change of binding energy between faces includes that of their potentials, and spectra wouldn't show it as it stands. Members can differ in their site and coverage, and their own records have the known errors."], "members": [{"member": "Ru(0001), with a quarter layer of O in hcp hollows (2×2)", "note": "1s of N in NF3, bonded to 3 F, and to Ru of the surface; counted from free NF3's N bonded to 3 F; its sort is unchecked against measurements", "r²SCAN": -3.8, "RPBE": -4.01, "PBEsol": -3.82}, {"member": "Ir(111), with a quarter layer of O in fcc hollows (2×2)", "note": "1s of N in NF3, bonded to 3 F, and to Ir of the surface; counted from free NF3's N bonded to 3 F; its sort is unchecked against measurements", "r²SCAN": -3.24, "RPBE": -3.48, "PBEsol": -3.3}], "agreement": {"margin": 0.1, "all methods": {"on_each_member's_sign": {"agree": 2, "disagree": 0}, "on_each_pair's_order": {"agree": 1, "disagree": 0}}, "RPBE against r²SCAN": {"on_each_member's_sign": {"agree": 2, "disagree": 0}, "on_each_pair's_order": {"agree": 1, "disagree": 0}, "mean_difference": -0.225, "mean_absolute_difference_as_percent_of_the_mean_size": 6.4, "mean_absolute_difference_in_changes_between_members_as_percent_of_their_mean_size": 5.4}, "PBEsol against r²SCAN": {"on_each_member's_sign": {"agree": 2, "disagree": 0}, "on_each_pair's_order": {"agree": 1, "disagree": 0}, "mean_difference": -0.04, "mean_absolute_difference_as_percent_of_the_mean_size": 1.1, "mean_absolute_difference_in_changes_between_members_as_percent_of_their_mean_size": 7.1}}}, {"quantity": "F 1s binding energy from the Fermi level, in eV", "methods_and_checks": ["Plane-wave PAW DFT in VASP 6.6.1, as the difference of total energies with and without a core hole, corrected on a surface for the hole's periodic images. Each functional takes the same structure, which r²SCAN+rVV10 in our DFT code relaxed, mostly from a learned potential's proposal. Each element's binding energies are tied to one measured line, so the functionals' agreement on their size shows little, and it's their changes between members that test them. The runs have a frozen core, and on our test molecules r²SCAN's 2p shifts of Al, Si, P and S were on average 6 to 7% larger than all-electron PySCF's, by up to 0.6 eV, and some metals' were off by as large a share or more. A small shift whose initial- and final-state parts nearly cancel can be off by a larger one. A member with unlike atoms of an element gives the sort that its note names. Unless the quantity names an element, that atom can be of another element from one member to the next, as the one that binds comes first. Outside metals each face has its own zero, its vacuum level, so a change of binding energy between faces includes that of their potentials, and spectra wouldn't show it as it stands. Members can differ in their site and coverage, and their own records have the known errors."], "members": [{"member": "Ru(0001), with a quarter layer of O in hcp hollows (2×2)", "note": "1s of F in NF3, bonded to N; its sort is unchecked against measurements", "r²SCAN": 686.21, "RPBE": 686.08, "PBEsol": 686.14}, {"member": "Ir(111), with a quarter layer of O in fcc hollows (2×2)", "note": "1s of F in NF3, bonded to N; its sort is unchecked against measurements", "r²SCAN": 685.88, "RPBE": 685.77, "PBEsol": 685.84}], "agreement": {"margin": 0.1, "all methods": {"on_each_member's_sign": {"agree": 2, "disagree": 0}, "on_each_pair's_order": {"agree": 1, "disagree": 0}}, "RPBE against r²SCAN": {"on_each_member's_sign": {"agree": 2, "disagree": 0}, "on_each_pair's_order": {"agree": 1, "disagree": 0}, "mean_difference": -0.12, "mean_absolute_difference_as_percent_of_the_mean_size": 0.0, "mean_absolute_difference_in_changes_between_members_as_percent_of_their_mean_size": 6.1}, "PBEsol against r²SCAN": {"on_each_member's_sign": {"agree": 2, "disagree": 0}, "on_each_pair's_order": {"agree": 1, "disagree": 0}, "mean_difference": -0.055, "mean_absolute_difference_as_percent_of_the_mean_size": 0.0, "mean_absolute_difference_in_changes_between_members_as_percent_of_their_mean_size": 9.1}}}, {"quantity": "shift from free NF3's F bonded to N, in eV", "methods_and_checks": ["Plane-wave PAW DFT in VASP 6.6.1, as the difference of total energies with and without a core hole, corrected on a surface for the hole's periodic images. Each functional takes the same structure, which r²SCAN+rVV10 in our DFT code relaxed, mostly from a learned potential's proposal. Each element's binding energies are tied to one measured line, so the functionals' agreement on their size shows little, and it's their changes between members that test them. The runs have a frozen core, and on our test molecules r²SCAN's 2p shifts of Al, Si, P and S were on average 6 to 7% larger than all-electron PySCF's, by up to 0.6 eV, and some metals' were off by as large a share or more. A small shift whose initial- and final-state parts nearly cancel can be off by a larger one. A member with unlike atoms of an element gives the sort that its note names. Unless the quantity names an element, that atom can be of another element from one member to the next, as the one that binds comes first. Outside metals each face has its own zero, its vacuum level, so a change of binding energy between faces includes that of their potentials, and spectra wouldn't show it as it stands. Members can differ in their site and coverage, and their own records have the known errors."], "members": [{"member": "Ru(0001), with a quarter layer of O in hcp hollows (2×2)", "note": "1s of F in NF3, bonded to N; counted from free NF3's F bonded to N; its sort is unchecked against measurements", "r²SCAN": -3.37, "RPBE": -3.49, "PBEsol": -3.33}, {"member": "Ir(111), with a quarter layer of O in fcc hollows (2×2)", "note": "1s of F in NF3, bonded to N; counted from free NF3's F bonded to N; its sort is unchecked against measurements", "r²SCAN": -3.2, "RPBE": -3.36, "PBEsol": -3.2}], "agreement": {"margin": 0.1, "all methods": {"on_each_member's_sign": {"agree": 2, "disagree": 0}, "on_each_pair's_order": {"agree": 1, "disagree": 0}}, "RPBE against r²SCAN": {"on_each_member's_sign": {"agree": 2, "disagree": 0}, "on_each_pair's_order": {"agree": 1, "disagree": 0}, "mean_difference": -0.14, "mean_absolute_difference_as_percent_of_the_mean_size": 4.3, "mean_absolute_difference_in_changes_between_members_as_percent_of_their_mean_size": 23.5}, "PBEsol against r²SCAN": {"on_each_member's_sign": {"agree": 2, "disagree": 0}, "on_each_pair's_order": {"agree": 1, "disagree": 0}, "mean_difference": 0.02, "mean_absolute_difference_as_percent_of_the_mean_size": 0.6, "mean_absolute_difference_in_changes_between_members_as_percent_of_their_mean_size": 23.5}}}, {"quantity": "shift from the substrate's own line, of a surface atom that the species has changed, in eV", "methods_and_checks": ["Plane-wave PAW DFT in VASP 6.6.1, as the difference of total energies with and without a core hole, corrected on a surface for the hole's periodic images. Each functional takes the same structure, which r²SCAN+rVV10 in our DFT code relaxed, mostly from a learned potential's proposal. Each element's binding energies are tied to one measured line, so the functionals' agreement on their size shows little, and it's their changes between members that test them. The runs have a frozen core, and on our test molecules r²SCAN's 2p shifts of Al, Si, P and S were on average 6 to 7% larger than all-electron PySCF's, by up to 0.6 eV, and some metals' were off by as large a share or more. A small shift whose initial- and final-state parts nearly cancel can be off by a larger one. A member with unlike atoms of an element gives the sort that its note names. Unless the quantity names an element, that atom can be of another element from one member to the next, as the one that binds comes first. Outside metals each face has its own zero, its vacuum level, so a change of binding energy between faces includes that of their potentials, and spectra wouldn't show it as it stands. Members can differ in their site and coverage, and their own records have the known errors."], "members": [{"member": "Ru(0001), with a quarter layer of O in hcp hollows (2×2)", "note": "3d5/2 of surface Ru bonded to 9 Ru, and to N of the species; its sort is unchecked against measurements", "r²SCAN": -0.37, "RPBE": -0.35, "PBEsol": -0.31}, {"member": "Ir(111), with a quarter layer of O in fcc hollows (2×2)", "note": "4f7/2 of surface Ir bonded to 9 Ir, and to N of the species; its sort is unchecked against measurements", "r²SCAN": -0.26, "RPBE": -0.26, "PBEsol": -0.24}], "agreement": {"margin": 0.1, "all methods": {"on_each_member's_sign": {"agree": 2, "disagree": 0}, "on_each_pair's_order": {"agree": 0, "disagree": 0, "too_close_to_tell": 1}}, "RPBE against r²SCAN": {"on_each_member's_sign": {"agree": 2, "disagree": 0}, "on_each_pair's_order": {"agree": 0, "disagree": 0, "too_close_to_tell": 1}, "mean_difference": 0.01, "mean_absolute_difference_as_percent_of_the_mean_size": 3.2, "mean_absolute_difference_in_changes_between_members_as_percent_of_their_mean_size": 18.2}, "PBEsol against r²SCAN": {"on_each_member's_sign": {"agree": 2, "disagree": 0}, "on_each_pair's_order": {"agree": 0, "disagree": 0, "too_close_to_tell": 1}, "mean_difference": 0.04, "mean_absolute_difference_as_percent_of_the_mean_size": 12.7, "mean_absolute_difference_in_changes_between_members_as_percent_of_their_mean_size": 36.4}}}]}